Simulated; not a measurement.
{"formula": "CaMnInCl5", "space_group": "C2/c", "property": "magnetic ground state among collinear orders", "method": {"name": "r²SCAN+U+rVV10 (U = 1.7 eV on Mn)", "program": "dft", "known_error": "On oxides and halides with a U in our tests, it told rightly whether a magnet has a net moment or is an antiferromagnet in 158 of 184, missed measured ordered moments by 0.3 μB on average, and gave an order to 10 of 11 that really have none. Its competing phases and elements may have used any of our builds. Put on one zero, their energies agreed within 0.13 meV per atom in nine of ten, but about one magnetic run in fifty ended in another state."}, "notes": ["The moments are spins alone, and a site's is that within a sphere whose radius is about 0.4 of its atom's shortest bond.", "A label such as Cl3 counts that element's sites, in the structure's order.", "In our tests on five chlorides and bromides, the gap in r²SCAN with a U was up to 1.5 eV too narrow."], "caution": "Some of these results are doubtful; see the notes after them.", "structure": {"cell": {"a": 8.765, "b": 11.9, "c": 9.586, "beta": 111.79}, "sites": [["Ca", "4a", 0, 0, 0], ["Mn", "4e", 0, 0.3207, 0.25], ["In", "4e", 0, 0.6603, 0.25], ["Cl", "4e", 0, 0.906, 0.25], ["Cl", "8f", 0.1252, 0.2063, 0.1193], ["Cl", "8f", 0.1853, 0.428, 0.4507]], "relaxed_in": "r²SCAN+U+rVV10 (U = 1.7 eV on Mn)", "starting_structure": "a calculated one from the Alexandria database"}, "values": {"magnetic_order": "antiferromagnetic", "kind_of_order_is_decided_in_this_method": false, "net_moment_μB_per_formula_unit": 0.0, "site_moments_μB": {"Mn": [4.35, -4.35], "Cl3": [0.03, -0.03]}, "list_of_orders": [{"order": "spins opposed in all of the Mn–Mn pairs at 5.42 Å and none at 6.42 Å", "energy_meV_per_magnetic_atom": -0.3}, {"order": "spins opposed in all of the Mn–Mn pairs at 5.42 Å and half at 6.42 Å", "energy_meV_per_magnetic_atom": -0.3}, {"order": "spins opposed in half of the Mn–Mn pairs at 5.42 Å and none at 6.42 Å", "energy_meV_per_magnetic_atom": -0.3}, {"order": "spins opposed in half of the Mn–Mn pairs at 5.42 Å and all at 6.42 Å", "energy_meV_per_magnetic_atom": -0.3}, {"order": "the ground state's order (spins opposed in all of the Mn–Mn pairs at 5.42 Å and all at 6.42 Å)", "energy_meV_per_magnetic_atom": -0.3}, {"order": "parallel spins", "energy_meV_per_magnetic_atom": 0}]}, "ground_state": {"method": "r²SCAN+U+rVV10", "program": "dft", "energy_above_hull_meV_per_atom": 63}, "notes_on_the_results": {"notes": ["By their coarse meshes of k-points, the list's energies can be several meV off.", "The lowest orders that were compared lie within 1 meV per magnetic atom of each other, so in this method the crystal would order only below about 10 K, if at all, unless other pairs of spins couple more strongly.", "The magnetic order is undecided, since the lowest states are too close to rank with confidence. One of them has a net moment of 5.0 μB per formula unit, and the values are for another. Spins are opposed in all of the Mn–Mn pairs at 5.42 Å and in all at 6.42 Å. The spins form alternating (001) layers, 4.5 Å apart.", "This is the lowest state found from ten collinear starts. The list's distances and energies, per Mn, are from rougher runs with fewer k-points, on the structure relaxed from parallel spins. With the full k-points, and relaxed only where that promised a gain, this state lies 0.3 meV per Mn below parallel spins. Relaxing this order promised next to no gain, so its structure is the one to which the parallel start relaxed. The order that is lowest in the list has no final run to set against this one, so the pattern of the opposed spins is in doubt. The gap depends on the order: in r²SCAN+U+rVV10 and on the same k-points, another state, with a net moment of 5.0 μB per formula unit, has a gap that is 0.06 eV narrower. The list leaves out further states, from −0.3 up."]}}